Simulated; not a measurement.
{"what": "The passage of one H₂ molecule from the gas through graphene with a trivacancy.", "series": ["Gases through graphene with a trivacancy (the gas changes)", "H₂ through openings in graphene (the opening changes)"], "method": "Plane-wave PAW DFT in VASP 6.6.1, with Gaussian smearing of 0.05 eV, and a correction of the energy for the cell's dipole. Structures, and every value that names no other method, are from r²SCAN+rVV10 on a shifted 2×2 k-mesh, at its own lattice constant. Structures, paths and vibrations are on quicker settings (450 eV, coarser grids and softer datasets), and the values under energies are single points at 500 eV. At each minimum and top the next lower total moment was tried too. So was the next higher, if the free guest and the empty sheet have that much, if moments were opposed, or if the gap for turning a spin was under 1.2 eV. Where a low-lying state had two or more unpaired electrons on separate atoms, one start with those opposed was tried as well. The values of HSE06+D3(BJ), rev-vdW-DF2, RPBE+D3(0) are single points at those structures, from r²SCAN+rVV10's lowest spin state and any of another total within 0.4 eV, and not their own minima or saddles. D3 is added by the library dftd3, with no three-body term. Each value under energies includes the change that r²SCAN+rVV10 gave on a shifted 4×4 k-mesh. The periodic cell is neutral, with one guest, and the sheet free-standing, with no substrate or field. Spin is collinear, with no spin–orbit coupling. Energies are static, with no zero-point or thermal terms, except where they say so.", "search": "The learned potential PET-MAD-S 1.6 proposed the structures. It relaxed the gas from 36 random places and turns within the sheet, each at a fixed height and within 2.5 Å of the defect's middle, and from ten above it. From 0 of the lowest of those in which the gas and the sheet stayed whole, it pulled the gas out to both sides, which gave no whole way through. For its well, r²SCAN+rVV10 also relaxed the gas from just over that middle, in two turns. Minima were relaxed in r²SCAN+rVV10 with every atom free and the cell fixed. No way was tried on which the gas comes out in pieces or changes atoms with the sheet, and reactions weren't searched for, so a lower route or minimum may exist.", "lab_check": "This kind missed four of its five marks against measurements, in r²SCAN+rVV10, one of them only for want of two rates. The barriers out of bilayer silica's cage for Ar, Kr and Xe are 1% under, 11% over and 22% over those that we infer from release temperatures on Ru (Zhong et al., Adv. Funct. Mater. 29, 1806583), so their rise from Ar to Xe is 57% too steep. Ten wells on graphene are 19% deeper in all than values scaled from graphite's, and neon's twice as deep. Three wells' heights are within 4%. Of twelve measured limits on rates through perfect sheets, ten are met, and for two we have no rate. We found no measured barrier for a known vacancy, boundary or hole, so those are unchecked.", "known_errors": "The search can miss a lower path or minimum. Eight random cases were searched again, harder and from another seed: seven gave the same within 2 meV, and one a top 16% higher. In cells 1.8 times as large, three cases on graphene and h-BN had tops and wells within 7%. The other functionals are at the main one's lattice constant, so part of their spread is strain. In graphene and h-BN, RPBE gains about 0.8 eV for each Å by which the sheet's bonds lengthen in all, which can be most of a low barrier, and rev-vdW-DF2 a third of that. On the chalcogenides that turns the relaxations' noise into up to 0.01 eV, or all of helium's well. ", "definitions": "Energies count from the free, relaxed gas and the empty sheet, unless they say otherwise. The path runs from above the sheet to below it. A height is that of the gas's centre of mass over the sheet's middle plane, as that lies about the opening. A well is a minimum in which the gas is whole, and none of its atoms lies within 1.2 times their covalent radii's sum of one of the sheet's. A minimum that fails that test counts as bonded, but for a noble gas's. The energy that is simply called the well's is that of the lowest before the path's first hump, or where the faces are alike, of any deeper one after its last, whose mirror image would come first. One within the opening is any between the first and last humps, and can lie outside the sheet. The contacts are the shortest, and the tightest for the atoms' covalent radii, and needn't be whole shells. An element's widening is the mean move, away from the gas and within the sheet's plane, of its atom that is nearest to the gas and any up to 0.3 Å further. A tilt is the angle of the molecule's axis from the upward normal.", "empty_sheet": {"cell": "C69", "lattice_constant_A": 2.456, "faces_are_alike": true, "widest_straight_channel_radius_to_the_nuclei_A": 1.9, "buckling_A": 0.0, "cell_moment_muB": {"r²SCAN+rVV10": 1.0, "HSE06+D3(BJ)": 1.0, "rev-vdW-DF2": 1.0, "RPBE+D3(0)": 1.0}, "about": "It was relaxed from the lowest form that an earlier search, in our DFT code, had found from starts near the plain cut. One whose atoms have hopped to other sites could be lower.", "largest_move_as_the_opening_relaxed_A": 0.47}, "free_gas": {"bonds_A": ["H–H 0.742"], "moment_muB": 0}, "outcome": "There is no barrier to give, as the learned potential found no way on which the gas came through whole and left the sheet's atoms in their places. DFT didn't test that. The search met a minimum in which the gas has broken, 3.36 eV under the free gas in r²SCAN+rVV10, which includes any change in the sheet's own form. The barrier to that wasn't calculated.", "energies": {"well_over_the_free_gas_eV": {"r²SCAN+rVV10": -0.054, "HSE06+D3(BJ)": -0.062, "rev-vdW-DF2": -0.057, "RPBE+D3(0)": -0.063}, "bonded_minimum_over_the_free_gas_eV": {"r²SCAN+rVV10": -3.36, "HSE06+D3(BJ)": -3.61, "rev-vdW-DF2": -2.85, "RPBE+D3(0)": -2.64}}, "agreement": {"well_over_the_free_gas": "The 4 functionals span 0.009 eV (17% of r²SCAN+rVV10's value), and agree on the sign."}, "well": {"height_A": 2.75, "from_the_axis_A": 0.12, "tilt_degrees": 4, "own_bonds_A": ["H–H 0.744"], "closest_contacts_A": ["H to C 2.82"], "bader_charge_e": 0.0, "largest_move_of_a_sheet_atom_A": 0.01, "cell_moment_muB": {"r²SCAN+rVV10": 1.0, "HSE06+D3(BJ)": 1.0, "rev-vdW-DF2": 1.0, "RPBE+D3(0)": 1.0}}, "bonded_minimum": {"height_A": 0.0, "from_the_axis_A": 0.7, "tilt_degrees": 90, "own_bonds_A": ["H–H 1.824"], "closest_contacts_A": ["H to C 1.08", "H to C 1.10"], "bader_charge_e": 0.16, "largest_move_of_a_sheet_atom_A": 0.4, "sheet_bonds_opened": ["C–C from 1.83 to 2.63 Å"], "cell_moment_muB": {"r²SCAN+rVV10": 2.0, "HSE06+D3(BJ)": 2.0, "rev-vdW-DF2": 1.76, "RPBE+D3(0)": 1.96}}, "structures": {"about": "Cartesian positions in Å, from r²SCAN+rVV10, of the guest and then of 24 of the sheet's atoms about its way.", "cell": [[14.737, 0.0, 0.0], [-7.368, 12.762, 0.0], [0.0, 0.0, 14.0]], "empty": ["C -1.23 2.19 0.00", "C 0.00 1.60 0.00", "C -1.24 3.63 0.00", "C 2.44 -4.03 0.00", "C 1.39 -1.62 0.00", "C 2.46 -2.60 0.00", "C 2.37 -0.11 0.00", "C 3.69 -0.62 0.00", "C 1.23 2.19 0.00", "C 2.40 1.37 0.00", "C 0.00 4.33 0.00", "C 1.24 3.63 0.00", "C 3.74 -2.02 0.00", "C 3.64 2.16 0.00", "C -3.69 -0.61 0.00", "C -2.44 -4.03 0.00", "C -3.74 -2.02 0.00", "C -2.46 -2.60 0.00", "C -2.38 -0.10 0.00", "C -3.65 2.17 0.00", "C -2.40 1.37 0.00", "C 0.00 -3.87 0.00", "C -1.39 -1.64 0.00", "C 0.00 -2.22 0.00"], "well": ["H -0.02 0.14 3.12", "H 0.00 0.09 2.37", "C -1.23 2.19 -0.01", "C 0.00 1.60 -0.01", "C -1.24 3.63 0.00", "C 2.44 -4.03 0.00", "C 1.39 -1.62 0.00", "C 2.46 -2.60 0.00", "C 2.37 -0.11 0.00", "C 3.69 -0.62 0.00", "C 1.23 2.19 -0.01", "C 2.40 1.37 0.00", "C 0.00 4.33 0.00", "C 1.24 3.63 0.00", "C 3.74 -2.02 0.00", "C 3.64 2.16 0.00", "C -3.69 -0.61 0.00", "C -2.44 -4.03 0.00", "C -3.74 -2.02 0.00", "C -2.46 -2.60 0.00", "C -2.38 -0.10 0.00", "C -3.65 2.17 0.00", "C -2.40 1.37 0.00", "C 0.00 -3.87 0.00", "C -1.39 -1.64 0.00", "C 0.00 -2.23 0.00"], "bonded_minimum": ["H -0.08 0.50 0.00", "H -1.27 -0.88 0.00", "C -1.25 2.29 0.00", "C -0.06 1.58 0.00", "C -1.24 3.70 0.00", "C 2.48 -4.09 0.00", "C 1.40 -1.80 0.00", "C 2.51 -2.66 0.00", "C 2.39 -0.09 0.00", "C 3.68 -0.63 0.00", "C 1.17 2.20 0.00", "C 2.36 1.38 0.00", "C 0.00 4.38 0.00", "C 1.21 3.64 0.00", "C 3.76 -2.03 0.00", "C 3.61 2.16 0.00", "C -3.71 -0.55 0.00", "C -2.43 -4.09 0.00", "C -3.66 -1.97 0.00", "C -2.40 -2.67 0.00", "C -2.59 0.24 0.00", "C -3.73 2.30 0.00", "C -2.51 1.60 0.00", "C 0.06 -4.02 0.00", "C -1.18 -1.97 0.00", "C 0.10 -2.53 0.00"]}, "run_times": ["r²SCAN+rVV10 relaxations of the perfect sheet's unit in VASP, at eight lattice constants (2 atoms): 292 s on 8 vCPUs (AMD EPYC).", "r²SCAN+rVV10 relaxation in VASP, with any trials of other spin states, 5 runs (69 to 71 atoms): 5,136 to 14,986 s each on 16 vCPUs (AMD EPYC, Intel Xeon).", "r²SCAN+rVV10 relaxation in VASP, with any trials of other spin states (2 atoms): 126 s on 8 vCPUs (AMD EPYC).", "a search for resting places and paths, by the learned potential PET-MAD-S 1.6 (71 atoms): 229 s on 8 vCPUs (AMD EPYC).", "single points in VASP, with any trials of other spin states, by r²SCAN+rVV10, rev-vdW-DF2, RPBE+D3(0), 3 runs (69 to 71 atoms): 7,873 to 20,177 s each on 16 vCPUs (AMD EPYC, Intel Xeon).", "single points in VASP, with any trials of other spin states, by r²SCAN+rVV10, HSE06+D3(BJ), 3 runs (69 to 71 atoms): 7,857 to 17,164 s each on 32 vCPUs (Intel Xeon).", "the guest's vibrations by finite differences, in r²SCAN+rVV10, in VASP (2 atoms): 444 s on 8 vCPUs (Intel Xeon).", "single points in VASP, with any trials of other spin states, by r²SCAN+rVV10, rev-vdW-DF2, RPBE+D3(0) (2 atoms): 145 s on 8 vCPUs (Intel Xeon).", "single points in VASP, with any trials of other spin states, by r²SCAN+rVV10, HSE06+D3(BJ) (2 atoms): 103 s on 8 vCPUs (Intel Xeon).", "single points in VASP, with any trials of other spin states, by r²SCAN+rVV10 (2 atoms): 59 s on 8 vCPUs (Intel Xeon)."]}